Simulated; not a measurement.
{"formula": "HfTaMo2", "space_group": "P4/mmm", "property": "optical response and colour of a metal", "method": {"name": "r²SCAN", "program": "dft", "known_error": "In our tests on 21 metals, its reflectance near 633 nm missed the measured one by 4 percentage points in the median, but by 19 to 28 in copper, TiN and AuAl₂, and in an earlier test by 38 in VN."}, "notes": ["The spectrum is that of independent particles, without local fields or spin–orbit coupling. The free electrons' damping isn't calculated, but taken as 0.1 eV. The transitions between bands are smeared by 0.1 eV, and their lifetimes, which would smooth peaks and dips, are left out.", "A reflectance is a flat surface's at normal incidence, and the colour is that of its mirror reflection in daylight. They and ε are means over polarisations. The film is free-standing and has that mean ε, and the sunlight is AM1.5G. The sphere is far smaller than the wavelength, and a value for a range is a mean over photon energy. The dip is the lowest clear local minimum from 390 to 750 nm, and its place is only rough.", "The lowest plasmon is taken as the first energy at which ε₁ rises through zero with an ε₂ under 2, or under 5 if that zero is sharp. The strongest peak of energy loss can lie far higher. Over 8 eV ε₁ often grazes zero, so the plasmon can be many eV wide, and another zero could have counted. Its energy hasn't been tested against measurement."], "values": {"unscreened_plasma_energy_of_free_electrons_eV": 7.45, "least_unscreened_plasma_energy_over_polarisations_eV": 7.26, "polarisation_of_plasmon_and_onset": "none, as they are those of the mean ε", "lowest_plasmon_eV": 14.48, "interband_onset_eV": null, "reflectance_percent": {"450 nm": 44, "550 nm": 45, "633 nm": 56, "650 nm": 60}, "permittivity_at_633_nm": {"ε1": -5.0, "ε2": 12}, "dip_in_reflectance": {"wavelength_nm": 460, "reflectance_percent": 44}, "interband_ε2": {"0.5 eV": 68, "0.75 eV": 40, "1 eV": 28, "1.25 eV": 28, "1.5 eV": 15, "2 eV": 11, "3 eV": 16, "5 eV": 14}, "plasmonic_quality_−ε1/ε2_at_633_nm": 0.43, "colour_CIELAB": {"L*": 74, "a*": 6, "b*": 3, "C*": 7}, "sunlight_absorbed_by_an_opaque_piece_percent": 33, "daylight_through_a_10_nm_film_percent": 34, "width_of_hyperbolic_range_eV": 0.0, "absorption_of_a_small_sphere_in_water_um2_per_um3": {"400 to 700 nm": 16, "700 to 1350 nm": 3.5}, "mean_interband_ε2_from_800_to_2500_nm": 33}, "structure": {"cell": {"a": 3.249, "c": 6.585}, "sites": [["Hf", "1a", 0, 0, 0], ["Ta", "1b", 0, 0, 0.5], ["Mo", "2h", 0.5, 0.5, 0.2622]], "relaxed_in": "r²SCAN", "starting_structure": "a calculated one from the Alexandria database"}, "ground_state": {"method": "r²SCAN", "program": "dft", "energy_above_hull_meV_per_atom": 95, "magnetic_order": "none"}, "notes_on_the_results": {"notes": ["The free electrons' plasma energy is 7.45 eV (7.5 across c and 7.3 along c). The mean ε₁ first rises through zero at 2.21 eV, but with an ε₂ of 12 that is too damped to count as a plasmon. The lowest zero that is sharp, or has little loss, is the plasmon at 14.48 eV.", "Up to 8 eV, the mean ε₂ of the transitions between bands has a local peak of 21 at 4.0 eV. It is already over 1 at 0.3 eV, the lowest energy that is looked at, so no onset is given. A clear window, in which it stays under 1 just above the plasmon, is looked for only where the plasmon lies under 5 eV.", "At 633 nm, depending on the polarisation, it reflects 57% across c and 53% along c, a contrast of 4 points.", "Between 0.5 and 5 eV, a small sphere of it in water absorbs with its most prominent peak at 2.07 eV, where its cross-section for each volume is 19 μm² per μm³ and ε is −3.2 + 11i for the polarisation that absorbs most. By 5 eV that cross-section has risen further, to 38. The sphere's plasmon needs ε₁ near −3.5 and a small ε₂.", "From 4.00 eV to 4.14 eV, ε₁ is negative for one polarisation and positive for another, and that is the widest of several such stretches. But to count as hyperbolic it has to be larger in size than ε₂ in both, and no such range is 0.05 eV wide. Within that stretch it comes nearest at 4.10 eV, where ε is −1.6 + 22i across c and 1.5 + 21i along c."]}, "run_times": {"this_property": ["r²SCAN single point with independent-particle optics (4 atoms, 968 k-points, 484-point k-mesh for the optics, 77 bands, k·p interpolation between the k-points): 88 s on 4 vCPUs (Intel Xeon)."]}}